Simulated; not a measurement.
{"formula": "Sr3Rh3P2", "space_group": "Pnma", "property": "electric field gradients and quadrupole couplings", "method": {"name": "r²SCAN", "program": "dft", "known_error": "In our tests on 74 crystals, 83 quadrupole couplings of various elements lay typically 10% from the measured ones, and within 25% four times in five, though small ones can be far off."}, "notes": ["The gradients are for atoms at rest. Vzz is the tensor's principal value of largest size. A coupling is the size of eQVzz/h, for the isotope's tabulated quadrupole moment Q (Stone, IAEA, INDC(NDS)-0833, 2021). A site's number counts its element's sites in the structure's order."], "caution": "Some of these results are doubtful; see the notes after them.", "structure": {"cell": {"a": 7.812, "b": 14.716, "c": 5.888}, "sites": [["Sr", "4c", 0.1658, 0.25, 0.0917], ["Sr", "8d", 0.0189, 0.1091, 0.6298], ["Rh", "4c", 0.322, 0.25, 0.517], ["Rh", "8d", 0.1439, 0.0379, 0.1135], ["P", "8d", 0.1413, 0.5929, 0.8748]], "relaxed_in": "r²SCAN", "starting_structure": "a calculated one from the Alexandria database"}, "values": {"sites": {"Sr1": {"Vzz_1e21_V_per_m2": -5.87, "asymmetry": 0.73, "Vzz_axis": "along b", "isotope": "87Sr", "quadrupole_coupling_size_MHz": 43.3, "highest_NQR_line_MHz": 6.9}, "Sr2": {"Vzz_1e21_V_per_m2": -6.33, "asymmetry": 0.61, "Vzz_axis": "at 41° to its shortest bond (to Rh)", "isotope": "87Sr", "quadrupole_coupling_size_MHz": 46.7, "highest_NQR_line_MHz": 7.55}, "Rh1": {"Vzz_1e21_V_per_m2": -15.4, "asymmetry": 0.63}, "Rh2": {"Vzz_1e21_V_per_m2": -6.8, "asymmetry": 0.84}, "P": {"Vzz_1e21_V_per_m2": -1.43, "asymmetry": 0.7}}}, "ground_state": {"method": "r²SCAN", "program": "dft", "energy_above_hull_meV_per_atom": 42, "magnetic_order": "none"}, "notes_on_the_results": {"notes": ["At Rh1, Rh2 and P, a coarser mesh of k-points may change the gradient by up to a quarter, or by 0.04 × 10²¹ V/m² where it is small.", "Where the asymmetry is near 1, Vzz's sign and axis say little."]}, "run_times": {"this_property": ["r²SCAN single point with electric field gradients, 2 runs (32 atoms): 31 s (80 k-points) and 44 s (168 k-points) on 16 vCPUs (Intel Xeon)."]}}